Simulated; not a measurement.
{"formula": "La5V3O7Se6", "space_group": "Pmmn", "property": "a calculation that gave no result", "of": {"calculation": "harmonic phonons", "settings": {"functional": "r2SCAN", "listed": true}}, "method": {"name": "harmonic phonons, for the crystal as relaxed in r²SCAN", "program": "dft"}, "notes": ["The remaining notes are on the crystal's structure and ground state.", "One compound that might be among its lowest competing phases, La₁₃V₇O₁₅Se₁₆ (space group Cmc2_1, with 102 atoms in its primitive cell), went uncalculated, so the energy above the hull may be too low.", "Without a U, r²SCAN can turn an insulating oxide or halide with moments into a metal.", "r²SCAN can give a metal moments that are too large, or that the real one lacks, and can choose the wrong order."], "caution": "Some of these results are doubtful; see the notes after them.", "structure": {"origin_choice": 2, "cell": {"a": 3.917, "b": 18.22, "c": 10.526}, "sites": [["La", "2a", 0.25, 0.25, 0.2255], ["La", "4e", 0.25, 0.0847, 0.5906], ["La", "4e", 0.25, 0.6355, 0.0192], ["V", "2b", 0.25, 0.75, 0.3124], ["V", "4e", 0.25, 0.0572, 0.2517], ["O", "2b", 0.25, 0.75, 0.8998], ["O", "4e", 0.25, 0.1274, 0.1157], ["O", "4e", 0.25, 0.5024, 0.3944], ["O", "4e", 0.25, 0.6515, 0.2927], ["Se", "2a", 0.25, 0.25, 0.5347], ["Se", "2a", 0.25, 0.25, 0.8622], ["Se", "4e", 0.25, 0.0148, 0.8553], ["Se", "4e", 0.25, 0.6318, 0.6425]], "relaxed_in": "r²SCAN", "starting_structure": "a measured one from the Crystallography Open Database"}, "ground_state": {"method": "r²SCAN", "program": "dft", "energy_above_hull_meV_per_atom": 0, "magnetic_order": "ferromagnetic", "kind_of_order_is_decided_in_this_method": false}, "notes_on_the_results": {"notes": ["Those differ slightly, which adds to the error of any difference between the runs, and can by itself fail a check.", "No spectrum is given, since one of its calculations didn't finish.", "The remaining notes are on the crystal's structure and ground state.", "The magnetic order is undecided, since the lowest states are too close to rank with confidence.", "The ground state's Fermi level lies about 0.1 eV above a gap of about 0.6 eV, with 2 electrons between them for every 42 atoms."]}, "run_times": {"this_calculation": ["r²SCAN single point, 14 runs (42 atoms, 64 k-points, spin-polarised): 91 s to 24 min each on 16 vCPUs, summing to 3.2 h.", "r²SCAN single point, with its SCF unconverged, 3 runs (84 atoms, 32 k-points, spin-polarised): 2.4 to 4.0 h each on 16 vCPUs, summing to 10 h.", "r²SCAN single point (84 atoms, 32 k-points, spin-polarised): 3.4 h on 16 vCPUs (Intel Xeon).", "r²SCAN single point, unfinished (84 atoms, 32 k-points, spin-polarised): 5.0 h on 16 vCPUs (Intel Xeon).", "Together these used 347 vCPU-hours."]}}